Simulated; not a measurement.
{"formula": "V2Rh3Ge", "space_group": "Cmmm", "property": "electric field gradients and quadrupole couplings", "method": {"name": "r²SCAN", "program": "dft", "known_error": "In our tests on 74 crystals, none a known magnet or with a U, 83 quadrupole couplings lay typically 10% from the measured ones, but small ones can be far off, and in four salts with nearly degenerate d orbitals Fe's Mössbauer splittings were mostly 1.6 to 3 times too large."}, "notes": ["The gradients are for atoms at rest. Vzz is the tensor's principal value of largest size. A coupling is the size of eQVzz/h, for the isotope's tabulated quadrupole moment Q (Stone, IAEA, INDC(NDS)-0833, 2021). A site's number counts its element's sites in the structure's order.", "The gradients are those of the magnetic state, whose order, uneven filling of the orbitals or slight distortion can give a site a gradient or an asymmetry that the structure's symmetry forbids. Where it makes a site's atoms differ, the largest is given. An NQR line leaves out the hyperfine field of that order, which would split it.", "The remaining notes are on the crystal's structure and ground state.", "r²SCAN can give a metal moments that are too large, or that the real one lacks, and can choose the wrong order."], "caution": "Some of these results are doubtful; see the notes after them.", "structure": {"cell": {"a": 3.922, "b": 11.9, "c": 7.035}, "sites": [["V", "2a", 0, 0, 0], ["V", "2d", 0, 0, 0.5], ["V", "4i", 0, 0.3293, 0], ["Rh", "4l", 0, 0.5, 0.2452], ["Rh", "8n", 0, 0.1678, 0.2635], ["Ge", "4j", 0, 0.3443, 0.5]], "relaxed_in": "r²SCAN", "starting_structure": "a calculated one from the Alexandria database"}, "values": {"sites": {"V1": {"Vzz_1e21_V_per_m2": 0.65, "asymmetry": 0.72, "Vzz_axis": "along b", "isotope": "51V", "quadrupole_coupling_size_MHz": 0.815, "highest_NQR_line_MHz": 0.165}, "V2": {"Vzz_1e21_V_per_m2": 3.19, "asymmetry": 0.43, "Vzz_axis": "along c", "isotope": "51V", "quadrupole_coupling_size_MHz": 4.01, "highest_NQR_line_MHz": 0.843}, "V3": {"Vzz_1e21_V_per_m2": 1.51, "asymmetry": 0.83, "Vzz_axis": "along c", "isotope": "51V", "quadrupole_coupling_size_MHz": 1.9, "highest_NQR_line_MHz": 0.376}, "Rh1": {"Vzz_1e21_V_per_m2": -3.17, "asymmetry": 0.63}, "Rh2": {"Vzz_1e21_V_per_m2": 3.11, "asymmetry": 0.51}, "Ge": {"Vzz_1e21_V_per_m2": 4.27, "asymmetry": 0.15, "isotope": "73Ge", "quadrupole_coupling_size_MHz": 20.2, "highest_NQR_line_MHz": 3.37}}}, "ground_state": {"method": "r²SCAN", "program": "dft", "energy_above_hull_meV_per_atom": 62, "magnetic_order": "ferrimagnetic", "kind_of_order_is_decided_in_this_method": false}, "notes_on_the_results": {"notes": ["By Löwdin's projections, V1's d orbitals hold 3.74 electrons, and dxy + dx²−y² − (dxz + dyz)/2 − dz² is −0.04, with z along the axis of Vzz; V2's d orbitals hold 3.82 electrons, and dxy + dx²−y² − (dxz + dyz)/2 − dz² is +0.32, with z along the axis of Vzz; V3's d orbitals hold 3.80 electrons, and dxy + dx²−y² − (dxz + dyz)/2 − dz² is +0.16, with z along the axis of Vzz. These counts move charge from anions to cations, so they compare only between sites with like neighbours, and to about 0.03 electron. A positive imbalance makes Vzz more positive, but uneven p orbitals, which aren't counted, often outweigh it.", "At Rh1, Rh2 and Ge, a coarser mesh of k-points may change the gradient by up to a quarter, or by 0.04 × 10²¹ V/m² where it is small.", "Where the asymmetry is near 1, Vzz's sign and axis say little.", "The remaining notes are on the crystal's structure and ground state.", "The magnetic order is undecided, since the lowest states are too close to rank with confidence."]}, "run_times": {"this_property": ["r²SCAN single point with electric field gradients, 2 runs (12 atoms, spin-polarised): 35 s (540 k-points) and 42 s (1,152 k-points) on 16 vCPUs (AMD EPYC).", "r²SCAN single point (12 atoms, 640 k-points, spin-polarised): 74 s on 16 vCPUs (Intel Xeon).", "Together these used 40 vCPU-minutes."]}}